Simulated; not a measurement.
{"material": "amorphous Hf₅₉Ta₃₁Sc₁₀ oxide", "family": "amorphous high-κ oxides", "design": {"base": "Hf", "second": "Sc", "second_percent": 10, "third": "Ta", "third_percent": 31, "fourth": null, "fourth_percent": 0, "nitrogen": 0}, "nominal_atomic_percent": {"Hf": 19.0, "O": 67.79, "Sc": 3.22, "Ta": 9.98}, "method": "One cell of this glass, which learned potentials quenched from the melt and DFT then relaxed. One cell's values scatter about the glass's. Springs kept the hot anions from pairing. So fast a quench leaves more disorder than a real glass has, and the composition may really crystallise or unmix. VASP then calculated the cells in r²SCAN+rVV10 at one k-point, without spin. A cell counts as relaxed if no force is over 0.15 eV/Å. A learned potential proposes how the ions follow a strain or a field, and directions in which it slides are pinned. That can leave one cell's modulus a fifth too high. The moduli are Voigt's averages, an upper bound. Neighbours are counted within 1.32 times the cation's usual distance to its three nearest anions, and their means are over the cations. The mean bond length averages each kind of bond's median. The formation energy is from the elements' crystals and molecules, whose runs had their own cutoff and k-meshes, with no correction. The electrons' responses are plain r²SCAN's. The spectrum is of independent electrons on a finer mesh, with the empty bands raised by HSE06's shift. Tauc's line is fitted where α is 30,000 to 200,000 per cm, and no gap is given where it ends well below the cells' lowest transitions. The index is at 633 nm, from ε∞ in a finite field, with that spectrum's dispersion.", "check_against_measurements": {"summary": "Against measurements on dense films and bulk glasses of oxides and oxynitrides, this method's mean error, and its root-mean-square error in a change, were: density 1% low and 5% (45 cases); Young's modulus 18% low and 21% (29 cases); index 1% high and 3% (34 cases); dielectric constant κ 3% low and 37% (76 cases); Tauc gap 13% low and 23% (31 cases, and 1 with no value). Over amorphous materials of all sorts, they were 1% high and 2% for 50 bond lengths, and 1% high and 13% for 53 coordination numbers. No formation energy or thermal conductivity was compared.", "properties": {"density": {"bar": "met", "least_change_taken_as_resolved": "12%"}, "Young's modulus": {"bar": "missed, with an error in a change of 21% (23% among films), against a bar of 11% and 64% for predicting no change", "least_change_taken_as_resolved": "26%"}, "refractive index": {"bar": "missed, with an error in a change of 4.1% among films, against a bar of 3.5% and 19% for predicting no change", "least_change_taken_as_resolved": "7%"}, "dielectric constant κ": {"bar": "missed, with an error in a change of 37% (45% among films), against a bar of 15% and 90% for predicting no change", "least_change_taken_as_resolved": "57%"}, "Tauc gap": {"bar": "missed, with an error in a change of 23%, against a bar of 9% and 39% for predicting no change", "least_change_taken_as_resolved": "26%"}, "mean bond length": {"bar": "missed, with an error in a change of 2.7% among films, against a bar of 2% and 22% for predicting no change", "least_change_taken_as_resolved": "4%"}, "mean coordination number": {"bar": "missed, with an error in a change of 13% (15% among films), against a bar of 10% and 69% for predicting no change", "least_change_taken_as_resolved": "17%"}}}, "atoms_in_the_cell": {"Hf": 19, "O": 69, "Sc": 4, "Ta": 10}, "density_g_per_cm3": 8.511, "youngs_modulus_gpa": 119.56, "mean_coordination": 6.152, "mean_bond_length_angstrom": 2.063, "formation_energy_ev_per_atom": -3.512, "static_dielectric_constant": 21.061, "refractive_index": 2.11, "tauc_gap_ev": 5.045, "bulk_modulus_gpa": 106.955, "shear_modulus_gpa": 45.505, "electronic_dielectric_constant": 4.306, "hse06_gap_between_levels_at_gamma_ev": 4.88, "failures": [], "structure_from_the_learned_potential": {"cubic_cell_side_angstrom": 10.854, "positions_angstrom": {"Hf": [[10.347, 7.913, 9.084], [0.345, 7.673, 2.078], [4.976, 8.397, 2.818], [9.675, 10.515, 3.746], [8.181, 10.25, 6.732], [7.661, 2.468, 4.187], [5.0, 4.128, 8.277], [3.988, 1.929, 2.941], [8.078, 5.532, 6.522], [7.1, 3.253, 0.712], [0.179, 0.874, 8.682], [2.187, 5.885, 8.594], [5.194, 10.511, 5.325], [5.244, 7.293, 6.581], [7.521, 6.549, 1.114], [2.189, 10.725, 1.284], [2.222, 9.488, 7.682], [8.411, 2.492, 7.803], [5.746, 0.875, 8.913]], "O": [[1.571, 2.373, 5.61], [6.819, 7.633, 2.714], [3.739, 1.323, 0.914], [4.153, 6.71, 2.111], [10.717, 3.567, 0.535], [2.713, 9.802, 10.405], [8.287, 2.843, 9.992], [6.386, 1.288, 0.08], [3.378, 6.495, 10.353], [2.026, 0.685, 7.963], [1.428, 1.414, 10.513], [1.375, 5.661, 6.673], [7.559, 0.624, 8.226], [8.583, 9.065, 8.454], [10.447, 2.886, 8.609], [4.042, 5.933, 7.866], [8.335, 3.472, 5.961], [0.686, 7.466, 4.044], [0.234, 9.736, 8.414], [5.936, 7.253, 10.781], [0.625, 5.816, 1.582], [8.59, 4.701, 8.294], [7.075, 6.968, 5.448], [6.077, 10.193, 3.351], [5.535, 4.329, 10.253], [3.04, 10.41, 5.875], [9.097, 9.231, 5.168], [2.382, 4.028, 9.329], [3.364, 3.959, 1.016], [6.679, 7.102, 8.094], [9.633, 1.67, 4.162], [3.97, 8.499, 7.909], [8.41, 3.324, 2.382], [9.114, 6.286, 2.456], [3.921, 3.482, 6.638], [0.094, 3.838, 3.522], [4.384, 8.631, 4.731], [8.353, 0.307, 2.171], [6.069, 5.02, 6.743], [1.521, 7.748, 8.756], [4.13, 2.202, 9.176], [4.889, 0.535, 7.192], [4.325, 6.16, 5.123], [4.556, 1.55, 4.813], [8.584, 4.896, 0.417], [1.969, 8.832, 2.186], [3.368, 10.689, 3.053], [9.687, 0.915, 7.106], [6.122, 1.896, 2.445], [9.812, 7.072, 7.273], [0.052, 5.802, 9.469], [6.394, 9.295, 6.449], [9.708, 0.419, 10.176], [6.249, 5.041, 1.577], [1.302, 8.515, 6.162], [7.626, 9.577, 0.442], [0.086, 0.025, 1.805], [3.634, 3.763, 3.692], [7.336, 0.729, 5.279], [6.348, 3.948, 4.322], [1.895, 1.863, 2.645], [9.51, 8.817, 2.591], [10.608, 8.651, 0.223], [6.407, 2.741, 8.08], [9.517, 6.024, 5.073], [5.042, 9.56, 1.125], [0.694, 10.839, 4.335], [5.769, 9.677, 9.409], [8.554, 7.286, 10.293]], "Sc": [[8.396, 7.509, 4.061], [3.203, 1.556, 6.566], [4.118, 8.519, 10.093], [2.174, 9.386, 4.361]], "Ta": [[0.701, 2.079, 4.074], [6.465, 10.841, 1.54], [2.855, 2.6, 10.512], [7.122, 8.297, 9.433], [9.513, 10.178, 0.737], [9.824, 4.26, 9.783], [0.27, 6.881, 5.867], [10.092, 4.561, 2.026], [4.695, 4.368, 5.093], [4.438, 5.487, 0.715]]}}, "structure_relaxed_by_dft": {"cubic_cell_side_angstrom": 10.816, "positions_angstrom": {"Hf": [[10.317, 7.875, 9.095], [0.292, 7.684, 2.079], [4.914, 8.367, 2.827], [9.431, 10.565, 3.88], [8.215, 10.129, 6.747], [7.654, 2.478, 4.095], [4.954, 4.106, 8.273], [4.017, 1.886, 2.949], [8.017, 5.483, 6.48], [7.061, 3.249, 0.706], [0.174, 0.867, 8.697], [2.163, 5.857, 8.558], [5.094, 10.422, 5.326], [5.196, 7.249, 6.541], [7.499, 6.541, 1.132], [2.189, 10.696, 1.272], [2.209, 9.467, 7.683], [8.385, 2.467, 7.758], [5.717, 0.862, 8.871]], "O": [[1.585, 2.338, 5.539], [6.764, 7.618, 2.718], [3.798, 1.28, 0.905], [4.117, 6.669, 2.148], [10.707, 3.559, 0.513], [2.697, 9.783, 10.309], [8.256, 2.828, 9.949], [6.376, 1.273, 0.051], [3.373, 6.46, 10.326], [2.016, 0.694, 7.949], [1.433, 1.402, 10.493], [1.346, 5.647, 6.66], [7.493, 0.622, 8.092], [8.558, 9.036, 8.48], [10.411, 2.867, 8.574], [4.027, 5.924, 7.84], [8.276, 3.417, 5.926], [0.671, 7.461, 4.031], [0.232, 9.69, 8.409], [5.902, 7.19, 10.746], [0.635, 5.857, 1.506], [8.551, 4.685, 8.242], [7.024, 6.938, 5.43], [6.002, 10.186, 3.323], [5.533, 4.269, 10.249], [2.992, 10.39, 5.833], [9.151, 9.074, 5.239], [2.46, 4.024, 9.313], [3.385, 3.925, 1.057], [6.652, 7.063, 8.049], [9.638, 1.792, 4.03], [3.967, 8.481, 7.862], [8.401, 3.381, 2.378], [9.13, 6.343, 2.424], [3.895, 3.46, 6.636], [0.206, 3.868, 3.448], [4.361, 8.552, 4.757], [8.283, 0.372, 2.156], [6.023, 4.978, 6.716], [1.544, 7.729, 8.777], [4.114, 2.172, 9.14], [4.829, 0.505, 7.168], [4.27, 6.099, 5.103], [4.706, 1.557, 4.81], [8.551, 4.89, 0.412], [1.942, 8.826, 2.176], [3.352, 10.644, 3.106], [9.674, 0.883, 7.1], [6.12, 1.936, 2.405], [9.76, 7.063, 7.271], [0.054, 5.782, 9.423], [6.39, 9.292, 6.405], [9.605, 0.42, 10.128], [6.236, 5.032, 1.602], [1.281, 8.493, 6.166], [7.577, 9.496, 0.496], [0.134, 0.097, 1.734], [3.604, 3.695, 3.701], [7.694, 0.568, 5.044], [6.359, 3.984, 4.278], [1.94, 1.824, 2.554], [9.456, 8.9, 2.649], [10.528, 8.64, 0.248], [6.376, 2.733, 8.059], [9.46, 5.98, 5.045], [4.958, 9.49, 1.106], [0.584, 10.81, 4.3], [5.758, 9.642, 9.388], [8.525, 7.234, 10.261]], "Sc": [[8.355, 7.495, 4.065], [3.165, 1.564, 6.566], [4.079, 8.473, 10.043], [2.049, 9.362, 4.345]], "Ta": [[0.734, 2.058, 3.983], [6.404, 10.778, 1.493], [2.875, 2.579, 10.513], [7.082, 8.238, 9.41], [9.477, 10.201, 0.797], [9.764, 4.246, 9.739], [0.235, 6.871, 5.854], [10.103, 4.577, 1.996], [4.698, 4.321, 5.079], [4.433, 5.473, 0.742]]}}, "run_times": ["melt and quench on the learned potential PET-MAD-S 1.6 (with VASP's single points, to correct its pressure), 6 runs (96 to 103 atoms): 5,163 to 9,112 s each on 4 vCPUs (AMD EPYC, Intel Xeon).", "r²SCAN+rVV10 relaxation in VASP, 6 runs (96 to 103 atoms): 646 to 1,947 s each on 16 vCPUs (AMD EPYC, Intel Xeon).", "r²SCAN response to a field in VASP, 4 runs (97 to 103 atoms): 1,256 to 3,378 s each on 16 vCPUs (AMD EPYC, Intel Xeon).", "r²SCAN+rVV10 force constants in VASP, 4 runs (97 to 103 atoms): 620 to 742 s each on 16 vCPUs (AMD EPYC, Intel Xeon).", "r²SCAN+rVV10 elastic constants in VASP, 6 runs (96 to 103 atoms): 1,022 to 1,781 s each on 16 vCPUs (AMD EPYC, Intel Xeon).", "HSE06 levels in VASP, 4 runs (97 to 103 atoms): 222 to 370 s each on 16 vCPUs (AMD EPYC, Intel Xeon).", "r²SCAN optical spectrum in VASP, 4 runs (97 to 103 atoms): 426 to 1,022 s each on 16 vCPUs (AMD EPYC, Intel Xeon)."]}